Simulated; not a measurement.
{"step": "cyclo[CH2CH2CH2CH2CH2CH2CH2CH]* → cyclo[CH2CH2CH2CH2CH2CH2CHCH]* + H*", "face": "Rh(211)", "about": "Part of a network of reactions for the thermal atomic layer deposition of Rh on itself. The slab was cut from the crystal at rev-vdW-DF2's lattice (a = 3.811 Å), and is 8.4 Å thick, with its lowest 50% of atoms held. It has (111) terraces three atoms wide, between (100) steps. In rev-vdW-DF2's tests of this slab with Cl, CO and an adatom, a finer k-mesh than the energies' moved an energy of adsorption by up to 0.02 eV (1.3%), a wider cell (where the site was the same) by 0.006 eV (0.4%), and more held layers by 0.03 eV (1.7%), where the percentages are of those energies' mean size. The clean slab has no moment in rev-vdW-DF2, but r²SCAN+rVV10 has a magnetic state that is 2 meV an atom lower, which isn't used.", "method": "Plane-wave PAW DFT in our DFT code. rev-vdW-DF2 made the structures and vibrations, from starts that learned potentials proposed, and r²SCAN+rVV10, optB88-vdW and RPBE are single points on those structures. optB88-vdW is close kin to rev-vdW-DF2, so their agreement shows little, and RPBE has no dispersion, so it binds large fragments too weakly. A star marks what is adsorbed. Each fragment is alone in its cell on a clean face, where a film that grows is crowded and rough. Energies are electronic, with no zero-point energy unless they say so. The slab is Rh72, with its lowest 36 atoms held, in a cell of 1.07 nm² by 25 Å, with a dipole correction. Its k-mesh is 2×2 shifted for structures and 3×3 for energies, which are extrapolated from a Gaussian smearing of 0.2 eV. Each energy had a search for lower electronic states. rev-vdW-DF2's also tested for a magnet, and the other methods have spin only where it found one. Wavenumbers are with the slab held still, so by the reduced mass the stretch of a bond to one of its atoms is too low, by up to about half where that atom is much the lighter. Reactants and products are each at their lowest found, and apart, from runs that aren't among those timed here. Atoms count as bonded within 1.22 times the sum of their covalent radii plus 0.1 Å, and hollows of different stacking aren't told apart.", "search": "The learned potential PET-MAD began 18 scans and 40 guesses with the bonds half made, and refined the lowest, which it also tried at 24 other places. Another learned potential climbed from 32 copies of the lowest tops. DFT tried 4 of the lowest paths, and a lower one may exist. Moves between sites and conformers are taken to be faster than the step. One calculator jumped between all these structures, which is the likely cause of any warning on its trajectory's energy.", "known_errors": ["Against 15 barriers of small molecules on Ru, Rh, Ir and NiAl, derived from measurements (three are those of functionals that match molecular beams, one of them RPBE), the mean absolute error was 0.41 eV (46% of the mean size) in rev-vdW-DF2, 0.50 (55%) in r²SCAN+rVV10, 0.35 (39%) in optB88-vdW and 0.16 (18%) in RPBE. On average rev-vdW-DF2 put the 7 from the gas 0.56 eV (77%) too low, the 5 splittings on the surface 0.29 eV (31%) too low and the 3 recombinations 0.28 eV (22%) too high. In rev-vdW-DF2, 29 differences between them of over 0.2 eV (0.87 on average) were 58% off, and 86% had the right sign. So rev-vdW-DF2 missed our pass mark (0.2 eV and 25%, with differences under 50% off and 85% right in sign). RPBE met it. Trends between faces are barely tested. No measured case had a halogen, a precursor or a large ligand, or was on Mo or a silicide.", "A random 162 steps were searched again on PET-MAD alone, about three times as hard and from another seed. In rev-vdW-DF2 its top was over 0.1 eV lower (about 14% of a typical barrier) in 24, and that much higher in 11. Only 10 of the lower ones were converged saddles that lead to the products, and those were at most 0.5 eV lower.", "As a test of the program alone, VASP made r²SCAN+rVV10 single points on the same structures for 1099 steps of smaller fragments without spin. Its barriers differed from our DFT code's by a mean 0.004 eV (0.6% of their mean size), and by at most 0.03."], "outcome": "The top is a saddle that was converged on DFT's forces, with a negative curvature along its mode. DFT relaxations from its two sides gave the structures before and after it. Those could stop at 0.05 eV/Å, so either may be a shelf and no true minimum.", "top_above_the_reactants_eV": {"rev-vdW-DF2": 0.03, "r²SCAN+rVV10": -0.01, "optB88-vdW": 0.14, "RPBE": 0.14, "range": "0.15 eV, of values near zero (0.15 eV without RPBE)"}, "reaction_energy_eV": {"rev-vdW-DF2": -0.66, "r²SCAN+rVV10": -0.73, "optB88-vdW": -0.58, "RPBE": -0.83, "range": "0.25 eV, 36% of their mean size (0.15 eV without RPBE)", "signs": "agree"}, "rates": {"about": "By transition-state theory, at kT/h over the highest in free energy of the top and the two sides, with no tunnelling, diffusion or count of equivalent paths. Where two fragments meet, a constant is per site, and is to be multiplied by both coverages. The adsorbate's atoms vibrate harmonically on a rigid slab, with imaginary modes and those under 50 cm⁻¹ raised to that, which understates the entropy of what is loosely bound.", "°C": [200, 300, 400], "forward": {"rev-vdW-DF2_zero_point_change_to_the_top_eV": -0.14, "rev-vdW-DF2_prefactor_over_the_top_at_300_°C_per_s": "3.7e+12", "log10_rate_constant_per_s": {"rev-vdW-DF2": [13.0, 13.1, 13.1], "r²SCAN+rVV10": [13.0, 13.1, 13.1], "optB88-vdW": [12.5, 12.5, 12.6], "RPBE": [12.5, 12.5, 12.6], "range": [0.5, 0.6, 0.5], "range_without_RPBE": [0.5, 0.6, 0.5]}}, "backward": {"rev-vdW-DF2_zero_point_change_to_the_top_eV": -0.05, "rev-vdW-DF2_prefactor_over_the_top_at_300_°C_per_s": "4.0e+12", "log10_rate_constant_per_s": {"rev-vdW-DF2": [5.1, 6.6, 7.6], "r²SCAN+rVV10": [4.3, 5.9, 7.0], "optB88-vdW": [5.5, 6.7, 7.6], "RPBE": [2.7, 4.5, 5.7], "range": [2.8, 2.2, 1.9], "range_without_RPBE": [1.2, 0.8, 0.6]}}}, "in_rev-vdW-DF2": {"apart": {"cyclo[CH2CH2CH2CH2CH2CH2CH2CH]*": "C to 1 Rh", "cyclo[CH2CH2CH2CH2CH2CH2CHCH]*": "C to 1 Rh (×2)", "H*": "H to 2 Rh"}, "along_the_path": {"before": {"eV_against_the_top_on_the_structures_mesh": -0.02, "parting_C3–H4_Å": 1.23, "bonded": "C to 2 Rh; C to 1 Rh; H to 1 Rh"}, "top": {"eV_against_the_top_on_the_structures_mesh": 0.0, "parting_C3–H4_Å": 1.41, "bonded": "C to 2 Rh; C to 1 Rh; H to 1 Rh"}, "after": {"eV_against_the_top_on_the_structures_mesh": -0.44, "parting_C3–H4_Å": 2.55, "bonded": "C to 2 Rh; H to 1 Rh; C to 1 Rh; H to 2 Rh"}}, "at_the_top": {"bonds_to_the_slab_Å": {"C1–Rh(s)": [2.16, 2.51], "C3–Rh(s)": [2.23], "H4–Rh(s)": [1.72]}, "own_bonds_Å": {"C1–C3": 1.48, "C3–C6": 1.54, "C6–C9": 1.53, "C9–C12": 1.53, "C12–C15": 1.53, "C15–C18": 1.53, "C1–C21": 1.52, "C18–C21": 1.53}, "bader_charge_e": -0.03, "bader_charges_e": {"C1": -0.15, "C3": -0.07, "C6": 0.05, "C9": 0.04, "C12": 0.04, "C15": 0.03, "C18": 0.04, "C21": 0.05}, "work_function_eV": {"clean": 5.15, "with_it": 4.1}, "d_band_centre_of_the_bonded_atoms_when_clean_eV": -1.59, "largest_move_of_a_slab_atom_Å": 0.11, "wavenumbers_cm-1": "525i 47 49 70 98 137 161 208 230 297 329 355 390 447 479 515 537 676 710 745 780 786 841 862 926 937 971 989 1015 1046 1085 1097 1106 1137 1156 1173 1192 1229 1243 1251 1280 1290 1296 1311 1328 1343 1350 1353 1377 1392 1397 1410 1422 1435 1622 2671 2676 2724 2730 2878 2904 2909 2922 2946 2952 2955 2963 2966 2985", "structure_Å": "C1 0.00 0.00 1.95; H2 -0.26 1.09 1.87; C3 1.45 -0.15 2.15; H4 2.15 -0.90 1.17; H5 1.99 0.79 2.01; C6 2.02 -0.94 3.34; H7 3.07 -0.62 3.44; H8 1.50 -0.58 4.25; C9 2.02 -2.47 3.32; H10 2.45 -2.81 2.34; H11 2.76 -2.80 4.08; C12 0.72 -3.24 3.58; H13 1.00 -4.29 3.77; H14 0.25 -2.87 4.51; C15 -0.31 -3.24 2.44; H16 -0.80 -4.22 2.36; H17 0.26 -3.14 1.47; C18 -1.40 -2.17 2.48; H19 -1.94 -2.18 1.50; H20 -2.17 -2.48 3.22; C21 -1.01 -0.74 2.82; H22 -0.62 -0.71 3.86; H23 -1.93 -0.14 2.83; Rh(s) -1.29 0.95 0.02; Rh(s) 0.82 -0.75 0.09"}}, "run_times": ["a search for a fragment's poses with the learned potential PET-MAD (95 atoms): 801 s on 16 vCPUs (AMD EPYC).", "a search for a step's saddles with the learned potential PET-MAD (95 atoms): 563 s on 16 vCPUs (AMD EPYC).", "rev-vdW-DF2 search for a saddle and its ends in our DFT code, with the learned potential PET-MAD choosing the steps, 2 runs (95 atoms): 837 to 854 s each on 16 vCPUs (AMD EPYC, Intel Xeon).", "rev-vdW-DF2 relaxation of a slab in our DFT code (72 atoms): 34 s on 16 vCPUs (AMD EPYC).", "rev-vdW-DF2 single point on a slab in our DFT code, with a search for lower electronic states, 3 runs (72 to 95 atoms): 25 to 408 s each on 16 vCPUs (AMD EPYC).", "r²SCAN+rVV10 single point on a slab in our DFT code, with a search for lower electronic states, 2 runs (72 to 95 atoms): 122 to 168 s each on 16 vCPUs (AMD EPYC).", "optB88-vdW single point on a slab in our DFT code, with a search for lower electronic states, 2 runs (72 to 95 atoms): 38 to 64 s each on 16 vCPUs (AMD EPYC).", "RPBE single point on a slab in our DFT code, with a search for lower electronic states, 2 runs (72 to 95 atoms): 29 to 64 s each on 16 vCPUs (AMD EPYC, Intel Xeon).", "searches for saddles and their ends with a learned potential, and not DFT (95 atoms): 26 s on one shared H100.", "rev-vdW-DF2 force constants of an adsorbate by finite differences in our DFT code, 4 runs (95 atoms): 753 to 2,920 s each on 16 vCPUs (Intel Xeon)."]}